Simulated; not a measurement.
{"formula": "K3HoBr6", "space_group": "P2_1/c", "property": "relaxed structure and formation energy", "method": {"name": "r²SCAN+rVV10", "program": "our DFT code"}, "notes": ["A learned potential took the relaxation's first steps, and DFT finished it. No distortion of lower symmetry was looked for, except any that an order of spins or orbitals brings, so the crystal may be unstable against one.", "The hull is built from a list of measured and predicted phases of these elements, in the same method. Most of those were relaxed by a learned potential and then loosely by DFT, which in a few left the potential's cell as it was.", "A label such as K1 counts that element's sites, in the structure's order.", "Our list of phases has no other structure of this formula, so none was compared.", "Ho is calculated as trivalent, with its 4f electrons held in the core, so their moment and levels are left out. Its PAW file is pslibrary's, regenerated with an added f projector that was set by agreement with VASP.", "Holding 4f in the core leaves false steps in formation energy from one lanthanide to the next. The energy above the hull mostly cancels these steps. A frozen 4f shell overstates the lanthanides' contraction. In our r²SCAN tests against measured cells, insulators' volumes were typically 2% too large with Pr or Nd and 1 to 2% too small with Dy to Tm, against 0.5% too large with Y, La or Lu.", "The gap in r²SCAN+rVV10 is usually too narrow, but the 4f levels that are left out, above all Pr's and Tb's, can really lie inside a wide gap, and make the real one narrower still."], "values": {"formation_energy_eV_per_atom": -2.07, "energy_above_hull_meV_per_atom": 11, "band_gap_eV": 5.2, "gap_is_direct": true, "least_direct_gap_eV": 5.2, "density_g_per_cm3": 3.69, "volume_Å3_per_atom": 34.32, "magnetic_order_without_4f_moments": "none", "dimensions_of_bonding": 3, "is_polar": false, "nearest_neighbours_Å": {"Ho–Br": 2.77, "K–Br": 3.17}, "neighbours": {"K1": "6 Br (4 at 3.17 and 2 at 3.21 Å) [KBr₆ octahedron, angles 85 to 95°]", "K2": "8 Br at 3.24 to 4.03 Å [1 more Br at 4.66 Å]", "Ho": "6 Br (4 at 2.77 and 2 at 2.79 Å) [HoBr₆ octahedron]", "Br1": "1 Ho at 2.77 Å and 4 K at 3.17 to 3.79 Å", "Br2": "1 Ho at 2.79 Å and 4 K (3 at 3.21 to 3.45 and 1 at 4.03 Å)", "Br3": "1 Ho at 2.77 Å and 3 K (1 at 3.17, 1 at 3.24 and 1 at 3.25 Å)"}, "lowest_mixture_of_other_formulas": [{"formula": "K2HoBr5", "space_group": "Pnma", "share_of_atoms": 0.8, "formation_energy_eV_per_atom": -2.105, "structure_is_by_analogy": true}, {"formula": "KBr", "space_group": "Fm-3m", "share_of_atoms": 0.2, "formation_energy_eV_per_atom": -1.979, "structure_is_from": "the Materials Project"}], "energy_above_that_mixture_meV_per_atom": 11}, "structure": {"cell": {"a": 7.507, "b": 8.305, "c": 13.126, "beta": 123}, "sites": [["K", "2a", 0, 0, 0], ["K", "4e", 0.2081, 0.0933, 0.7471], ["Ho", "2d", 0.5, 0, 0.5], ["Br", "4e", 0.138, 0.1689, 0.4422], ["Br", "4e", 0.2726, 0.7124, 0.4278], ["Br", "4e", 0.4044, 0.0511, 0.2667]], "relaxed_in": "r²SCAN+rVV10", "before_relaxation": {"source": "a calculated one from the Open Quantum Materials Database", "space_group": "P2_1/c", "cell": {"a": 7.873, "b": 8.39, "c": 13.646, "beta": 124.13}, "sites": [["K", "2a", 0, 0, 0], ["K", "4e", 0.2115, 0.0795, 0.7433], ["Ho", "2d", 0.5, 0, 0.5], ["Br", "4e", 0.156, 0.1789, 0.4414], ["Br", "4e", 0.258, 0.7226, 0.4236], ["Br", "4e", 0.405, 0.0539, 0.2719]]}}, "notes_on_the_results": {"notes": ["The formation energy is relative to bcc K, hcp Ho (taken without spin, though weak 5d moments would lower that metal by about 20 meV per atom in r²SCAN with 4f frozen) and solid Br₂.", "No moments survive from a start with parallel spins.", "The band gap is direct, at Γ."], "on_the_method": {"known_error": "On compounds with a large volume per atom in our tests, it missed measured formation enthalpies by 0.06 eV per atom and volumes by 1.7% on average. Its competing phases and elements may have used any of our builds. Put on one zero, their energies agreed within 0.13 meV per atom in nine of ten, but about one magnetic run in fifty ended in another state."}}, "run_times": {"relaxation_and_ground_state": ["The learned potential PET-OMat, first guess at the structure, which DFT may not use (20 atoms): 8 s on 4 vCPUs (AMD EPYC).", "Our DFT code, r²SCAN+rVV10 single point, 2 runs (20 atoms): 27 s (18 k-points, spin-polarised) and 40 s (60 k-points) on 4 vCPUs (Intel Xeon 6975P-C).", "Our DFT code, r²SCAN+rVV10 relaxation (20 atoms, 18 k-points, 6 steps): 27 s on 4 vCPUs (Intel Xeon 6975P-C).", "Our DFT code, r²SCAN+rVV10 single point with band energies, 3 runs (20 atoms, 18 k-points): from 43 s (bands at 15 k-points) to 56 s (bands at 68 k-points) on 4 vCPUs, summing to 2.4 min.", "Together these used 17 vCPU-minutes."]}}